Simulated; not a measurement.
{"formula": "Li6MnBr8", "space_group": "Fm-3m", "property": "magnetic ordering temperature, exchange couplings and magnons", "method": {"name": "r²SCAN+U (U = 1.7 eV on Mn) fit to collinear orders' energies, with a classical Monte Carlo", "program": "The DFT code and UppASD 6.0.2", "known_error": "On oxides and fluorides with a U it was mostly too low, and came within a quarter of the measured ordering temperature for 7 of 9 in our first test but only 1 of 11 in a second, where it gave 0.1 to 2 times the measured one, and it was far too high for a ferromagnetic iodide."}, "notes": ["The couplings are from the energies of collinear orders, with the relaxed crystal held. 4 runs were made, in cells of up to 30 atoms. The k-meshes have 25 to 27 points.", "The Curie–Weiss temperature is much rougher than an ordering temperature, and can have the wrong sign where couplings compete.", "A coupling's neighbours are the number of such pairs that an atom of its first site has, on average.", "With the same couplings, quantum spins S would have mean-field and Curie–Weiss temperatures (S + 1)/S times as large as these classical ones.", "With a U the couplings and magnons may still be too strong. Classical spins order too low, which can hide that in the temperature.", "The remaining notes are on the crystal's structure and ground state.", "In our tests on five chlorides and bromides, the gap in r²SCAN with a U was up to 1.5 eV too narrow.", "r²SCAN+U can choose the wrong magnetic order, or give one to a crystal that really has none."], "caution": "Some of these results are doubtful; see the notes after them.", "structure": {"cell": {"a": 10.996}, "sites": [["Li", "24d", 0, 0.25, 0.25], ["Mn", "4a", 0, 0, 0], ["Br", "8c", 0.25, 0.25, 0.25], ["Br", "24e", 0.2451, 0, 0]], "relaxed_in": "r²SCAN+U (U = 1.7 eV on Mn)", "starting_structure": "a calculated one, made by putting other elements into a structure from the Materials Project or the Crystallography Open Database and relaxing it with the learned potential PET-OMat"}, "values": {"neel_temperature_K": null, "mean_field_temperature_K": 2.2, "curie_weiss_temperature_K": -6.7, "model_keeps_the_order": true, "magnon_bandwidth_meV": 0.46, "fastest_magnon_speed_km_per_s": 0.38, "mean_spins_with_what_they_induce_μB": {"Mn": 5.0}, "chief_couplings": [{"pair": "Mn–Mn", "distance_Å": 7.78, "neighbours": 12, "spins": "67% opposed", "J_meV": -0.14}]}, "ground_state": {"method": "r²SCAN+U", "program": "dft", "energy_above_hull_meV_per_atom": 5, "magnetic_order": "antiferromagnetic"}, "notes_on_the_results": {"notes": ["They are fitted to E = −Σ J e·e over pairs of unit vectors, so a positive J favours parallel spins. There is 1 coupling, out to 7.8 Å, which takes in those of longer bonds. The fit misses the energies by 0.00 meV per spin, where those energies span 1.1 meV per spin.", "All of one atom's couplings add up to: Mn +0.57 meV. In such a sum each counts as positive where it favours this order. In the model, parallel spins lie 1.1 meV per spin above this order, with the structure held.", "In the model this order is stable against every small turn, so no spiral, canting or other order lies lower.", "In a classical Monte Carlo (UppASD) it orders at 0.74 K, against 2.2 K in mean field. In two directions or three the order has next to no stiffness against a slow twist, since its couplings are weak there, or cancel. The Monte Carlo's figure then rests on what little holds the order together, and on the shape of the sample that was simulated, so it isn't given as a value. Whether and where the real crystal orders would also depend on quantum fluctuations and on the anisotropy, which is left out.", "The magnons are from linear spin-wave theory without anisotropy. The long waves' speed in the slowest direction couldn't be settled.", "The remaining notes are on the crystal's structure and ground state.", "The spins lie 7.8 Å or more apart and hardly couple, so they would be paramagnetic at all but the lowest temperatures."]}, "run_times": {"this_property": ["r²SCAN+U single point, 2 runs (30 atoms, 3×3×3 k-mesh, spin-polarised): 22 to 26 s each on 4 vCPUs (Intel Xeon).", "r²SCAN+U single point, 2 runs (30 atoms, 25 k-points, spin-polarised): 5 to 6 s each on 16 vCPUs.", "UppASD, classical Heisenberg Monte Carlo temperature scan with the model's ground state and spin waves (2 spins and 12 couplings per cell, supercells of some thousands of spins): 17 s on 16 vCPUs (Intel Xeon).", "Together these used 11 vCPU-minutes."]}}